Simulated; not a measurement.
{"formula": "MgNiAu2O6", "space_group": "C2/c", "property": "relaxed structure and formation energy", "method": {"name": "r²SCAN+U (U = 2.4 eV on Ni)", "program": "our DFT code", "known_error": "On oxides and halides with a U in our tests, it missed measured formation enthalpies by 0.03 eV per atom and volumes by 1% on average. Its competing phases and elements may have used any of our builds. Put on one zero, their energies agreed within 0.13 meV per atom in nine of ten, but about one magnetic run in fifty ended in another state."}, "notes": ["A learned potential took the relaxation's first steps, and DFT finished it. No distortion of lower symmetry was looked for, except any that an order of spins or orbitals brings, so the crystal may be unstable against one.", "The values with spin–orbit coupling rest on a further run, with no atom moved and the spins started along c. All the others leave it out. In our tests on six compounds, our DFT code and VASP differed by 0.01 eV per atom on average in the coupling's effect on the formation energy.", "The hull is built from a list of measured and predicted phases of these elements, in the same method. Most of those were relaxed by a learned potential and then loosely by DFT, which in a few left the potential's cell as it was.", "The energies of the metals with a U, and of O₂, F₂ and Cl₂, each have a shift that is fitted to measured formation enthalpies.", "The states at the Fermi level are averaged over about 0.1 eV.", "A label such as O1 counts that element's sites, in the structure's order.", "The formation energy is relative to hcp Mg, Ni's fitted energy, fcc Au and O₂'s fitted energy.", "Our list of phases has no other structure of this formula, so none was compared.", "r²SCAN+U can choose the wrong magnetic order, or give one to a crystal that really has none."], "caution": "Some of these results are doubtful; see the notes after them.", "structure": {"cell": {"a": 9.96, "b": 9.462, "c": 4.948, "beta": 90.96}, "sites": [["Mg", "4e", 0, 0.1083, 0.25], ["Ni", "4e", 0, 0.5952, 0.25], ["Au", "8f", 0.2507, 0.1471, 0.7307], ["O", "8f", 0.1107, 0.0584, 0.9293], ["O", "8f", 0.1064, 0.4451, 0.0677], ["O", "8f", 0.1118, 0.2546, 0.5071]], "relaxed_in": "r²SCAN+U (U = 2.4 eV on Ni)", "before_relaxation": {"source": "a calculated one from the Alexandria database", "space_group": "C2/c", "cell": {"a": 10.029, "b": 9.737, "c": 5.031, "beta": 91.08}, "sites": [["Mg", "4e", 0, 0.1078, 0.25], ["Ni", "4e", 0, 0.5952, 0.25], ["Au", "8f", 0.2493, 0.147, 0.728], ["O", "8f", 0.1066, 0.0587, 0.9228], ["O", "8f", 0.1078, 0.4462, 0.0691], ["O", "8f", 0.1111, 0.2536, 0.5023]]}}, "values": {"formation_energy_eV_per_atom": -0.855, "energy_above_hull_meV_per_atom": 136, "band_gap_eV": 0.0, "states_at_fermi_level_per_eV_per_atom": 0.33, "unenhanced_sommerfeld_coefficient_mJ_per_K2_per_mol_of_atoms": 0.78, "density_g_per_cm3": 8.16, "volume_Å3_per_atom": 11.66, "magnetic_order": "ferrimagnetic", "kind_of_order_is_decided_in_this_method": true, "net_moment_μB_per_formula_unit": 0.0, "formation_energy_with_spin_orbit_eV_per_atom": -0.878, "band_gap_with_spin_orbit_eV": 0.0, "states_at_fermi_level_with_spin_orbit_per_eV_per_atom": 0.34, "dimensions_of_bonding": 3, "is_polar": false, "nearest_neighbours_Å": {"Au–O": 1.91, "Ni–O": 1.92, "Mg–O": 2.0}, "neighbours": {"Mg": "6 O (2 at 2.00, 2 at 2.11 and 2 at 2.17 Å) [MgO₆ octahedron, angles 77 to 109°]", "Ni": "6 O (2 at 1.92, 2 at 2.00 and 2 at 2.18 Å) [NiO₆ octahedron, uneven bonds, angles 77 to 108°]", "Au": "4 O at 1.91 to 2.04 Å [AuO₄ square, angles 85 to 94°]", "O1": "1 Au at 1.91 Å and 2 Mg at 2.00 and 2.11 Å", "O2": "2 Ni at 1.92 and 2.00 Å and 1 Au at 1.93 Å", "O3": "2 Au at 2.03 and 2.04 Å, 1 Mg at 2.17 Å and 1 Ni at 2.18 Å"}, "shortest_distances_of_other_pairs_Å": {"Au–Au": 3.0, "Ni–Ni": 3.06, "Mg–Mg": 3.21, "Ni–Au": 3.38, "Mg–Au": 3.39, "Mg–Ni": 3.74}, "lowest_mixture_of_other_formulas": [{"formula": "MgAu2O4", "space_group": "P2_1/c", "share_of_atoms": 0.7, "formation_energy_eV_per_atom": -1.058, "structure_is_from": "our own calculations"}, {"formula": "Ni7O8", "space_group": "Fm-3m", "share_of_atoms": 0.214, "formation_energy_eV_per_atom": -1.166, "structure_is_from": "our own calculations"}, {"formula": "O2", "share_of_atoms": 0.086}], "energy_above_that_mixture_meV_per_atom": 136}, "notes_on_the_results": {"notes": ["Through its 6 O, Mg shares edges with 2 Mg, and corners with 2 Ni and 8 Au. Through its 6 O, Ni shares edges with 2 Ni, and corners with 2 Mg and 8 Au. Through its 4 O, Au shares an edge with 1 Au, and corners with 4 Mg and 4 Ni.", "Occupations of the d shells' natural orbitals, out of 1 for each spin, with U = 2.4 eV on Ni: Ni, majority 1.00, 0.99 × 2, 0.97, 0.87 and minority 1.00, 0.99 × 2, 0.21, 0.17.", "The electrons with a U may settle in several states, and this is the lowest that a search found in this cell.", "The crystal comes out as a metal with its U, which suits insulators: a U favours moments, and an order of charges or orbitals that would open a gap can be missed."]}, "run_times": {"relaxation_and_ground_state": ["The learned potential PET-OMat, first guess at the structure, which DFT may not use (20 atoms): 8 s on 4 vCPUs (AMD EPYC).", "Our DFT code, r²SCAN+U single point, 4 runs (20 atoms, spin-polarised): from 14 s (24 k-points, light settings) to 27 s (40 k-points) on 4 vCPUs (AMD EPYC), summing to 73 s.", "Our DFT code, r²SCAN+U single point, 18 runs: from 9 s (20 atoms, 128 k-points, light settings) to 3.4 min (40 atoms, 64 k-points, spin-polarised, light settings) on 16 vCPUs (AMD EPYC), summing to 14 min.", "Our DFT code, r²SCAN+U search for the lowest filling of the orbitals, 2 runs (20 atoms, 12 k-points, spin-polarised, light settings): 19 to 39 s each on 4 vCPUs (AMD EPYC).", "Our DFT code, r²SCAN+U relaxation, 5 runs: from 32 s (20 atoms, 160 k-points, 9 steps) to 75 s (40 atoms, 84 k-points, spin-polarised, 7 steps) on 16 vCPUs (AMD EPYC), summing to 4.0 min.", "Our DFT code, r²SCAN+U single point with band energies, 3 runs (20 atoms, 384 k-points, spin-polarised): from 30 s (bands at 30 k-points) to 56 s (bands at 271 k-points) on 16 vCPUs (AMD EPYC), summing to 2.0 min.", "Our DFT code, r²SCAN+U single point with density of states (20 atoms, 90 k-points, 720-point k-mesh for the density of states, spin-polarised): 25 s on 16 vCPUs (AMD EPYC).", "Our DFT code, r²SCAN+U+SOC single point with density of states (20 atoms, 90 k-points, 720-point k-mesh for the density of states): 2.1 min on 16 vCPUs (AMD EPYC).", "Together these used 6.2 vCPU-hours."]}}